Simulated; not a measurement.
{"formula": "Sr3Fe2O6", "space_group": "R-3c", "property": "effective masses", "method": {"name": "r²SCAN+U without spin–orbit coupling or phonons, as the bare bands' conductivity masses, averaged over each edge's carriers at 300 K", "program": "The DFT code and BoltzTraP2 26.3.1"}, "notes": ["A carrier's mass is the harmonic mean over directions.", "The distance to the next band is the least at one k-point, among the states within 0.1 eV of the edge.", "The masses are averaged over magnetic domains.", "The moments are held in their order, which a real crystal may have lost at 300 K. Another order, even of nearly the same energy, can halve or double a heavy mass.", "Values are capped at 50 mₑ. A heavier mass is only rough, and the interpolation's noise can make it far too light.", "These masses can depend strongly on the U, and with the same U two codes differed by a quarter in one of our tests. Real carriers in such a crystal may hop as small polarons, which are left out.", "The remaining notes are on the crystal's structure and ground state.", "In our tests on oxides, the gap in r²SCAN with a U missed measured ones by 0.5 eV on average, and was about as often too wide as too narrow.", "r²SCAN+U can choose the wrong magnetic order, or give one to a crystal that really has none."], "caution": "Some of these results are doubtful; see the notes after them.", "values": {"electron_mass_mₑ": 2.2, "electron_masses_by_direction_mₑ": {"in the ab plane": "over 50", "along c": 0.73}, "electron_density_of_states_mass_mₑ": 8.6, "effective_density_of_conduction_states_at_300_K_per_cm3": 6.3e+20, "distance_to_the_next_conduction_band_of_its_spin_eV": 0.29, "hole_mass_mₑ": 3.2, "hole_masses_by_direction_mₑ": {"in the ab plane": 5.9, "along c": 1.6}, "hole_density_of_states_mass_mₑ": 4.6, "effective_density_of_valence_states_at_300_K_per_cm3": 2.4e+20, "distance_to_the_next_valence_band_of_its_spin_eV": 0.0}, "structure": {"cell": {"a": 9.694, "c": 10.841}, "sites": [["Sr", "18e", 0.3672, 0, 0.25], ["Fe", "6a", 0, 0, 0.25], ["Fe", "6b", 0, 0, 0], ["O", "36f", 0.0199, 0.17, 0.3807]], "relaxed_in": "r²SCAN+U (U = 2.5 eV on Fe)", "starting_structure": "a guess, made by putting other elements into another crystal's structure, and relaxing or resizing it with learned potentials"}, "ground_state": {"method": "r²SCAN+U", "program": "dft", "energy_above_hull_meV_per_atom": 61, "magnetic_order": "antiferromagnetic"}, "notes_on_the_results": {"notes": ["Electrons: 860 mₑ in the ab plane and 0.73 along c, with a harmonic mean of 2.19. Their density-of-states mass, with all bands and valleys, is 8.59 mₑ. At the edge's own wavevector, the next band of its spin lies 0.41 eV higher. Among the states within 0.1 eV of the edge, that vertical distance falls to about 0.29 eV.", "The magnetic cell is twice as large as the crystal's primitive cell. That folds the bands, so the next band can be the same one, brought from another wavevector.", "The remaining notes are on the crystal's structure and ground state.", "The crystal lies 61 meV per atom above another structure of this formula, one from the Materials Project in space group I4/mmm."], "on_the_method": {"known_error": "We have no test on magnets or on bands as narrow as its holes', whose masses depend strongly on the functional and the U, and whose real carriers often hop as small polarons."}}, "run_times": {"this_property": ["r²SCAN+U single point with band energies, 8 runs (44 atoms, 64 k-points, spin-polarised): from 36 s (bands at 1 k-point) to 4.4 min (bands at 218 k-points) on 16 vCPUs (AMD EPYC), summing to 23 min.", "BoltzTraP2, band interpolation and Boltzmann transport (44 atoms, 14 bands, 479 irreducible k-points): 7 s on 4 vCPUs (AMD EPYC).", "Together these used 6.2 vCPU-hours."]}}